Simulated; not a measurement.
{"material": "amorphous Si₅₀K₃₀B₂₀ oxide", "nominal_atomic_percent": {"B": 8.16, "K": 12.24, "O": 59.18, "Si": 20.41}, "how_its_cells_were_made": "The learned potential PET-MAD-S 1.6 cooled 6 melts of about 98 atoms (starting temperature 3900 to 4500 K) at 110 to 120 K/ps, with its pressure corrected to DFT's, to 45% of their starting temperature, and then to 300 K in a few ps. VASP, in r²SCAN+rVV10 without spin, then relaxed each glass's atoms and volume at 0 K. Springs kept the hot anions from pairing. So fast a quench leaves more disorder than a real glass has, and the composition may really crystallise or unmix.", "caution": "Some of these results are doubtful; see the notes after them.", "cell": "Number 1 of 6. One cell's values scatter about the glass's.", "atoms_in_the_cell": {"B": 8, "K": 12, "O": 58, "Si": 20}, "structure": {"method": "A learned potential's quench, last relaxed in r²SCAN+rVV10 by our DFT code.", "cubic_cell_side_angstrom": 11.511, "positions_angstrom": {"B": [[7.25, 3.7, 10.77], [4.78, 10.81, 1.16], [0.77, 2.41, 1.36], [5.11, 4.99, 8.51], [0.37, 5.26, 6.16], [5.49, 10.45, 10.39], [4.61, 11.4, 5.45], [1.61, 11.34, 4.02]], "K": [[9.71, 7.6, 6.94], [9.55, 6.85, 11.31], [10.23, 3.77, 3.88], [2.74, 2.87, 6.64], [6.54, 9.89, 7.13], [6.97, 5.12, 6.1], [11.12, 7.31, 3.18], [2.79, 7.94, 1.66], [4.34, 2.32, 10.47], [8.81, 10.69, 9.54], [6.45, 1.9, 7.73], [6.67, 2.32, 2.46]], "O": [[4.32, 4.93, 9.69], [6.86, 2.64, 10.13], [9.15, 2.72, 6.51], [0.94, 7.95, 7.85], [10.69, 9.36, 0.89], [11.11, 0.02, 11.04], [11.14, 1.68, 1.69], [6.44, 4.27, 0.3], [2.02, 0.55, 2.92], [4.19, 10.0, 5.44], [10.24, 3.2, 8.85], [6.6, 6.81, 10.95], [2.77, 9.42, 9.08], [9.38, 0.58, 4.93], [6.02, 11.1, 9.48], [0.26, 10.57, 8.22], [1.93, 9.98, 4.03], [4.19, 10.02, 2.28], [6.07, 11.21, 1.78], [4.41, 0.74, 6.39], [2.19, 4.72, 11.13], [3.9, 0.42, 0.86], [4.97, 4.09, 7.57], [6.07, 6.03, 8.47], [3.44, 7.18, 7.82], [9.28, 5.82, 2.15], [1.02, 0.42, 5.07], [0.5, 9.1, 10.24], [6.27, 9.16, 3.69], [8.48, 4.39, 10.6], [11.05, 0.96, 6.92], [9.16, 11.5, 1.21], [4.96, 9.98, 11.47], [1.78, 1.74, 0.7], [5.39, 0.12, 4.28], [7.8, 8.12, 8.92], [10.87, 10.04, 5.84], [1.91, 10.29, 6.64], [9.62, 2.15, 11.15], [9.15, 5.22, 7.45], [11.44, 4.02, 6.64], [10.44, 10.38, 3.25], [11.28, 6.02, 5.3], [7.57, 4.41, 3.69], [8.45, 9.05, 2.22], [8.44, 0.23, 7.34], [2.43, 7.93, 5.57], [1.65, 5.6, 6.72], [6.6, 6.29, 2.02], [0.71, 6.39, 1.05], [1.64, 10.5, 0.76], [8.57, 9.48, 4.83], [11.07, 4.45, 11.01], [7.92, 7.08, 4.04], [5.22, 8.36, 9.31], [3.06, 7.18, 10.42], [0.81, 3.73, 1.64], [4.4, 5.85, 0.65]], "Si": [[2.07, 7.13, 6.95], [2.65, 9.53, 5.43], [9.95, 3.89, 7.37], [6.54, 7.31, 9.38], [5.5, 10.47, 3.14], [0.43, 11.12, 6.57], [9.47, 1.11, 6.54], [9.81, 10.55, 4.75], [7.91, 5.76, 2.93], [1.15, 9.33, 8.72], [6.05, 5.81, 0.6], [3.46, 5.65, 10.83], [9.63, 10.09, 1.89], [0.29, 10.11, 11.45], [3.64, 8.05, 9.17], [0.79, 4.94, 0.48], [2.37, 0.35, 1.35], [10.26, 1.0, 0.51], [7.78, 8.62, 3.67], [9.86, 3.58, 10.36]]}}, "density": {"method": "The volume that VASP's r²SCAN+rVV10 gave after the learned potential's quench.", "known_error": "It was 4% from the measured density (root mean square) in 45 oxide glasses and dense films.", "g_per_cm3": 2.23}, "thermal_conductivity": {"method": "Calculated by the harmonic theory of Allen and Feldman, in r²SCAN+rVV10 without spin, by our plane-wave PAW DFT code. That relaxed the cell's atoms again at its volume, to 0.003 eV/Å, and found its force constants by perturbation theory, at 500 eV and Γ. They were interpolated to 4×4×4 wavevectors, with the long-ranged forces of the Born charges. A mode's diffusivity sums its couplings to the others by the heat flux, and we gave that sum's delta function a Gaussian's standard deviation of 1.4 meV, which is four spacings of the lower half of the modes. The modes have Bose–Einstein statistics, and the structure is frozen at every temperature. Anharmonicity, the long free paths of sound waves, any electrons' heat and a film's interfaces are left out.", "known_error": "It usually reads low, and it failed its check on films. For about 55 bulk oxide glasses at room temperature, it gave a median 0.8 of the measured value, and 0.65 to 1.1 for eight in ten. About a quarter of those were measured as diffusivities, which we multiplied by our own heat capacities. For 19 oxide and nitride films the median was 0.8 too, but that range was 0.5 to 1.6, and it predicted the changes between one laboratory's films no better than assuming none. In–Zn and In–Ga–Zn oxides read 0.45 to 0.75, and no oxide of Hf or Zr could be checked. Other temperatures are nearly unchecked, and the cold values can be much lower still, as Si₃N₄'s was at 100 K.", "cautions": ["Some of these results are doubtful; see the notes after them."], "at_300_k_w_per_m_k": 0.555, "along_x_y_and_z_at_300_k_w_per_m_k": [0.578, 0.511, 0.576], "by_temperature_w_per_m_k": {"100 K": 0.319, "150 K": 0.408, "200 K": 0.47, "250 K": 0.518, "300 K": 0.555, "400 K": 0.608, "500 K": 0.643, "600 K": 0.667}, "notes_on_the_results": {"cautions": ["In this cell, some interpolated modes away from Γ are imaginary, and are left out."]}}, "dielectric_response": {"method": "Perturbation theory in r²SCAN+rVV10 by our DFT code, on a shifted 2×2×2 mesh, with the ions' part from the harmonic modes at Γ. One soft mode can dominate that part in a cell.", "known_error": "These weren't themselves checked against measurements. In 356 oxide cells both constants were a median 2% above those of a method in VASP, whose static constant erred by about 25% against measured oxides. That one was 1.6 to 1.8 times too high for five of nine films with much La or Zr, and only 0.4 to 0.6 of the four highest measured constants, those of Nb₂O₅, SrTa₂O₆, LaLuO₃ and a bismuth borate.", "electronic_dielectric_constant": 2.18, "static_dielectric_constant": 5.88, "mean_born_charges_e": {"B": 1.97, "K": 1.17, "O": -1.56, "Si": 3.04}}, "notes_on_the_results": {"caution": ["In this cell, as last relaxed in r²SCAN+rVV10 by our DFT code, boron has only two neighbours within 2 Å at 1 of 8 sites. The learned potential's fast quench often leaves such atoms, which a real glass needn't have. In r²SCAN+rVV10, cells with them typically have a harmonic mode at 1,800 to 2,100 cm⁻¹, which cells without them lack."]}, "run_times": ["r²SCAN+rVV10 relaxation, perturbation theory with a field and Allen–Feldman sums in our DFT code (98 atoms): 459 s on 16 vCPUs (AMD EPYC)."]}